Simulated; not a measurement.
{"formula": "Sr3Au3Sn2", "space_group": "Cmcm", "property": "Bader charges", "method": {"name": "r²SCAN, with Bader's analysis of the density", "program": "our DFT code", "known_error": "In our tests on over 100 crystals, our DFT code's and VASP's mean charges of an element differed by 0.01 e in the median, and by about 0.3 e at most, in perchlorates, where our DFT code's match a calculation with all the electrons."}, "notes": ["Sites are numbered by element in the order of the structure's list, and are given only where an element's atoms differ by 0.05 e or more.", "A Bader charge is not an oxidation state: in a salt it's usually smaller, and in an alloy it also counts how the atoms share the space.", "Our own script averages the atoms' charges, and gives any maximum of the density on a bond between two like atoms of a non-metal or metalloid to those atoms.", "Electrons between the atoms, as in an electride, count as an atom's unless the density has a maximum there.", "The values leave out spin–orbit coupling."], "structure": {"cell": {"a": 4.777, "b": 11.58, "c": 16.03}, "sites": [["Sr", "4c", 0, 0.1112, 0.25], ["Sr", "8f", 0, 0.4104, 0.1018], ["Au", "4c", 0, 0.8177, 0.25], ["Au", "8f", 0, 0.1108, 0.042], ["Sn", "8f", 0, 0.2944, 0.5983]], "relaxed_in": "r²SCAN", "starting_structure": "a calculated one from the Alexandria database"}, "values": {"mean_charges_e": {"Sr": 1.38, "Au": -1.24, "Sn": -0.21}, "charges_of_unlike_sites_e": {"Au1": -1.48, "Au2": -1.12}, "mean_basin_volumes_Å3": {"Sr": 20.8, "Au": 33.7, "Sn": 29.1}}, "ground_state": {"method": "r²SCAN", "program": "our DFT code", "energy_above_hull_meV_per_atom": 83, "magnetic_order": "none"}, "run_times": {"this_property": ["Our DFT code, r²SCAN single point with Bader charges (16 atoms, 288 k-points): 44 s on 16 vCPUs (Intel Xeon)."]}}